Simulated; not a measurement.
{"material": "amorphous La₅₄Ta₄₆ oxide", "family": "optical oxide films and glasses", "design": {"base": "La", "second": "Ta", "second_percent": 46, "third": null, "third_percent": 0, "fourth": null, "fourth_percent": 0}, "nominal_atomic_percent": {"La": 18.24, "O": 66.22, "Ta": 15.54}, "method": "The learned potential PET-MAD-S 1.6 cooled 6 melts of about 101 atoms (starting temperature 4100 to 4500 K) at 90 to 98 K/ps, with its pressure corrected to DFT's, to 45% of their starting temperature, and then to 300 K in a few ps. r²SCAN+rVV10 then relaxed each glass's atoms and volume at 0 K. Springs kept the hot anions from pairing. So fast a quench leaves more disorder than a real glass has, and the composition may really crystallise or unmix. VASP then calculated the cells in r²SCAN+rVV10 at one k-point, without spin. A cell counts as relaxed if no force is over 0.15 eV/Å. A learned potential proposes how the ions follow a strain or a field, and directions in which it slides are pinned. That can leave one cell's modulus a fifth too high. The moduli are Voigt's averages, an upper bound. Neighbours are counted within 1.32 times the cation's usual distance to its three nearest anions, and their means are over the cations. The mean bond length averages each kind of bond's median. The formation energy is from the elements' crystals and molecules, whose runs had their own cutoff and k-meshes, with no correction. The electrons' responses are plain r²SCAN's. The spectrum is of independent electrons on a finer mesh, with the empty bands raised by HSE06's shift. Tauc's line is fitted where α is 30,000 to 200,000 per cm, and no gap is given where it ends well below the cells' lowest transitions. The index is at 633 nm, from ε∞ in a finite field, with that spectrum's dispersion.", "check_against_measurements": {"summary": "Against measurements on dense films and bulk glasses of oxides and oxynitrides, this method's mean error, and its root-mean-square error in a change, were: density 1% low and 5% (45 cases); Young's modulus 18% low and 21% (29 cases); index 1% high and 3% (34 cases); dielectric constant κ 3% low and 37% (76 cases); Tauc gap 13% low and 23% (31 cases, and 1 with no value). Over amorphous materials of all sorts, they were 1% high and 2% for 50 bond lengths, and 1% high and 13% for 53 coordination numbers. No formation energy or thermal conductivity was compared.", "properties": {"density": {"bar": "met", "least_change_taken_as_resolved": "12%"}, "Young's modulus": {"bar": "missed, with an error in a change of 21% (23% among films), against a bar of 11% and 64% for predicting no change", "least_change_taken_as_resolved": "26%"}, "refractive index": {"bar": "missed, with an error in a change of 4.1% among films, against a bar of 3.5% and 19% for predicting no change", "least_change_taken_as_resolved": "7%"}, "dielectric constant κ": {"bar": "missed, with an error in a change of 37% (45% among films), against a bar of 15% and 90% for predicting no change", "least_change_taken_as_resolved": "57%"}, "Tauc gap": {"bar": "missed, with an error in a change of 23%, against a bar of 9% and 39% for predicting no change", "least_change_taken_as_resolved": "26%"}, "mean bond length": {"bar": "missed, with an error in a change of 2.7% among films, against a bar of 2% and 22% for predicting no change", "least_change_taken_as_resolved": "4%"}, "mean coordination number": {"bar": "missed, with an error in a change of 13% (15% among films), against a bar of 10% and 69% for predicting no change", "least_change_taken_as_resolved": "17%"}}}, "known_limit": "In the comparison with measurements, five of nine films with much La or Zr had a calculated κ of 1.6 to 1.8 times the measured one, though two of LaLuO₃ had a third too little. So a rise in κ that comes from adding either may not be real.", "density_g_per_cm3": {"mean": 7.166, "standard_error": 0.069, "cells": 6}, "youngs_modulus_gpa": {"mean": 90.986, "standard_error": 3.345, "cells": 6}, "refractive_index": {"mean": 2.072, "standard_error": 0.009, "cells": 4}, "static_dielectric_constant": {"mean": 21.093, "standard_error": 0.428, "cells": 4}, "tauc_gap_ev": {"mean": 5.074, "standard_error": 0.032, "cells": 4}, "mean_coordination": {"mean": 6.578, "standard_error": 0.054, "cells": 6}, "mean_bond_length_angstrom": {"mean": 2.285, "standard_error": 0.005, "cells": 6}, "formation_energy_ev_per_atom": {"mean": -3.484, "standard_error": 0.01, "cells": 6}, "reuss_lower_bound_on_youngs_modulus_gpa": 80.857, "neighbours": {"La": {"O": {"number": 7.355, "median_distance_angstrom": 2.499}}, "O": {"La": {"number": 2.022, "median_distance_angstrom": 2.499}, "Ta": {"number": 1.332, "median_distance_angstrom": 1.96}}, "Ta": {"O": {"number": 5.67, "median_distance_angstrom": 1.96}}}, "spectrum": {"note": "Near and below the gap it includes the defect states that so fast a quench leaves.", "photon_energy_ev": [4.1, 4.6, 5.1, 5.6, 6.1, 6.6, 7.1, 7.6, 8.1], "epsilon_2": [0.0, 0.0, 0.037, 0.626, 2.208, 4.157, 5.395, 5.261, 4.551]}, "notes_on_the_results": {"remarks": ["HSE06's highest filled and lowest empty levels at Γ, which may be a defect's, lie 4.91, 4.96, 5.02, 5.28 eV apart in the cells. It puts the six levels on each side of the gap 1.07 eV further apart, on average, than r²SCAN does.", "Tauc's line is fitted to the cells' mean r²SCAN spectrum of independent electrons, raised by that much, where α is 30,000 to 200,000 cm⁻¹. α first reaches 10,000 cm⁻¹ at 5.25 eV and 100,000 cm⁻¹ at 5.75 eV.", "The cells' own indices are 2.054, 2.058, 2.091, 2.085, and those cells' mean density is 7.149 g/cm³."]}, "run_times": ["melt and quench on the learned potential PET-MAD-S 1.6 (with VASP's single points, to correct its pressure), 6 runs (100 to 101 atoms): 8,736 to 13,187 s each on 4 vCPUs (AMD EPYC).", "r²SCAN+rVV10 relaxation in VASP, 6 runs (100 to 101 atoms): 707 to 5,110 s each on 16 vCPUs (AMD EPYC, Intel Xeon).", "r²SCAN response to a field in VASP, 4 runs (100 to 101 atoms): 2,186 to 6,195 s each on 16 vCPUs (AMD EPYC, Intel Xeon).", "r²SCAN+rVV10 force constants in VASP, 4 runs (100 to 101 atoms): 1,415 to 3,190 s each on 16 vCPUs (AMD EPYC).", "r²SCAN+rVV10 elastic constants in VASP, 6 runs (100 to 101 atoms): 1,741 to 4,252 s each on 16 vCPUs (AMD EPYC).", "HSE06 levels in VASP, 4 runs (100 to 101 atoms): 539 to 683 s each on 16 vCPUs (AMD EPYC).", "r²SCAN optical spectrum in VASP, 4 runs (100 to 101 atoms): 830 to 1,655 s each on 16 vCPUs (AMD EPYC)."]}